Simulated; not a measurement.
{"formula": "Pd6GaSn", "space_group": "P4/mmm", "property": "optical response and colour of a metal", "method": {"name": "r²SCAN", "program": "dft", "known_error": "In our tests on 21 metals, its reflectance near 633 nm missed the measured one by 4 percentage points in the median, but by 19 to 28 in copper, TiN and AuAl₂, and in an earlier test by 38 in VN."}, "notes": ["The spectrum is that of independent particles, without local fields or spin–orbit coupling. The free electrons' damping isn't calculated, but taken as 0.1 eV. The transitions between bands are smeared by 0.1 eV, and their lifetimes, which would smooth peaks and dips, are left out.", "A reflectance is a flat surface's at normal incidence, and the colour is that of its mirror reflection in daylight. They and ε are means over polarisations. The film is free-standing and has that mean ε, and the sunlight is AM1.5G. The sphere is far smaller than the wavelength, and a value for a range is a mean over photon energy.", "The lowest plasmon is taken as the first energy at which ε₁ rises through zero with an ε₂ under 2, or under 5 if that zero is sharp."], "structure": {"cell": {"a": 3.966, "c": 7.805}, "sites": [["Pd", "1a", 0, 0, 0], ["Pd", "1b", 0, 0, 0.5], ["Pd", "4i", 0, 0.5, 0.2415], ["Ga", "1c", 0.5, 0.5, 0], ["Sn", "1d", 0.5, 0.5, 0.5]], "relaxed_in": "r²SCAN", "starting_structure": "a calculated one from the Alexandria database"}, "values": {"unscreened_plasma_energy_of_free_electrons_eV": 4.16, "least_unscreened_plasma_energy_over_polarisations_eV": 4.09, "polarisation_of_plasmon_and_onset": "none, as they are those of the mean ε", "lowest_plasmon_eV": null, "interband_onset_eV": null, "reflectance_percent": {"450 nm": 62, "550 nm": 67, "633 nm": 66, "650 nm": 65}, "permittivity_at_633_nm": {"ε1": -6.1, "ε2": 37}, "interband_ε2": {"0.5 eV": 27, "0.75 eV": 24, "1 eV": 23, "1.25 eV": 34, "1.5 eV": 44, "2 eV": 36, "3 eV": 13, "5 eV": 5.0}, "plasmonic_quality_−ε1/ε2_at_633_nm": 0.16, "colour_CIELAB": {"L*": 85, "a*": 0, "b*": 3, "C*": 3}, "sunlight_absorbed_by_an_opaque_piece_percent": 38, "daylight_through_a_10_nm_film_percent": 15, "width_of_hyperbolic_range_eV": 0.0, "absorption_of_a_small_sphere_in_water_um2_per_um3": {"400 to 700 nm": 13, "700 to 1350 nm": 3.1}, "mean_interband_ε2_from_800_to_2500_nm": 30}, "ground_state": {"method": "r²SCAN", "program": "dft", "energy_above_hull_meV_per_atom": 37, "magnetic_order": "none"}, "notes_on_the_results": {"notes": ["The free electrons' plasma energy is 4.16 eV (4.1 across c and 4.3 along c). The mean ε₁ first rises through zero at 0.75 eV, but with an ε₂ of 28 that is too damped to count as a plasmon. The mean ε has no plasmon up to 24 eV.", "Up to 8 eV, the mean ε₂ of the transitions between bands has a local peak of 44 at 1.5 eV. It is already over 1 at 0.3 eV, the lowest energy that is looked at, so no onset is given.", "The absorption of a small sphere of it in water has no strong, clear peak between 0.5 and 5 eV, but rises to 93 μm² per μm³ by 5 eV. The sphere's plasmon needs ε₁ near −3.5 and a small ε₂.", "From 0.72 eV to 0.81 eV, ε₁ is negative for one polarisation and positive for another, and that is the widest of several such stretches. But to count as hyperbolic it has to be larger in size than ε₂ in both, and no such range is 0.05 eV wide. Within that stretch it comes nearest at 0.77 eV, where ε is 3.9 + 29i across c and −3.6 + 25i along c."]}, "run_times": {"this_property": ["r²SCAN single point with independent-particle optics (8 atoms, 486 k-points, 137 bands, k·p interpolation between the k-points): 1.7 min on 4 vCPUs (AMD EPYC)."]}}